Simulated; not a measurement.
{"formula": "BaLa2In2S7", "space_group": "Pbam", "property": "cell", "units": {"volume": "Å³ per atom", "a": "Å", "b": "Å", "c": "Å"}, "notes": ["A calculated cell leaves out zero-point and thermal expansion, unless its method names them.", "The starting structure is a calculated one from the Open Quantum Materials Database, with 24 atoms in the primitive cell.", "A method without structure_from relaxed the crystal itself. Its time sums all of its runs on this crystal, with any search of magnetic orders. A method with structure_from starts from that ground state, whose runs its time leaves out, and so does one with relaxed_again_from, which then relaxes the crystal by its own method. Runs on elements and free atoms, which many crystals share, are mostly left out too. Machines differ, so like runs' times can differ severalfold. K-points are counted before symmetry."], "calculated": {"the local density approximation": [{"method": "LDA", "program": "our DFT code", "values": {"volume": 23.06, "a": 11.367, "b": 12.129, "c": 4.014}, "vCPU_hours": 0.19, "longest_run": "Our DFT code, LDA relaxation (24 atoms, 20 k-points, 7 steps): 42 s on 4 vCPUs (Intel Xeon)"}], "GGAs": [{"method": "AM05", "program": "VASP 6.6.1", "values": {"volume": 24.01, "a": 11.548, "b": 12.315, "c": 4.052}}, {"method": "BLYP", "program": "our DFT code", "values": {"volume": 26.78, "a": 12.003, "b": 12.888, "c": 4.155}, "vCPU_hours": 0.21, "longest_run": "Our DFT code, BLYP relaxation (24 atoms, 20 k-points, 7 steps): 48 s on 4 vCPUs (Intel Xeon)"}, {"method": "PBE", "program": "VASP 6.6.1", "values": {"volume": 25.07, "a": 11.718, "b": 12.54, "c": 4.094}}, {"method": "PBE", "program": "our DFT code", "values": {"volume": 25.07, "a": 11.72, "b": 12.535, "c": 4.095}, "vCPU_hours": 0.22, "longest_run": "Our DFT code, PBE relaxation (24 atoms, 20 k-points, 6 steps): 41 s on 4 vCPUs (Intel Xeon)"}, {"method": "PBEsol", "program": "our DFT code", "values": {"volume": 23.73, "a": 11.488, "b": 12.256, "c": 4.046}, "vCPU_hours": 0.2, "longest_run": "Our DFT code, PBEsol relaxation (24 atoms, 20 k-points, 7 steps): 44 s on 4 vCPUs (Intel Xeon)"}, {"method": "PBEsol", "program": "VASP 6.6.1", "values": {"volume": 23.73, "a": 11.486, "b": 12.256, "c": 4.045}}, {"method": "revPBE", "program": "our DFT code", "values": {"volume": 25.82, "a": 11.852, "b": 12.68, "c": 4.123}, "vCPU_hours": 0.19, "longest_run": "Our DFT code, revPBE relaxation (24 atoms, 20 k-points, 8 steps): 51 s on 4 vCPUs (Intel Xeon)"}, {"method": "RPBE", "program": "our DFT code", "values": {"volume": 26.11, "a": 11.906, "b": 12.732, "c": 4.133}, "vCPU_hours": 0.19, "longest_run": "Our DFT code, RPBE single point (24 atoms, 84 k-points): 37 s on 4 vCPUs (Intel Xeon)"}], "GGAs with dispersion forces": [{"method": "BEEF-vdW", "program": "VASP 6.6.1", "values": {"volume": 25.42, "a": 11.785, "b": 12.6, "c": 4.108}}, {"method": "optB86b-vdW", "program": "VASP 6.6.1", "values": {"volume": 24.27, "a": 11.575, "b": 12.372, "c": 4.068}}, {"method": "optB88-vdW", "program": "VASP 6.6.1", "values": {"volume": 24.75, "a": 11.651, "b": 12.477, "c": 4.085}}, {"method": "PBE+D3", "program": "our DFT code", "values": {"volume": 24.02, "a": 11.538, "b": 12.319, "c": 4.056}, "vCPU_hours": 0.2, "longest_run": "Our DFT code, PBE+D3 single point (24 atoms, 84 k-points): 37 s on 4 vCPUs (Intel Xeon)"}, {"method": "rev-vdW-DF2", "program": "VASP 6.6.1", "values": {"volume": 24.34, "a": 11.587, "b": 12.385, "c": 4.071}}, {"method": "revPBE+D3", "program": "our DFT code", "values": {"volume": 23.76, "a": 11.493, "b": 12.264, "c": 4.045}, "vCPU_hours": 0.2, "longest_run": "Our DFT code, revPBE+D3 relaxation (24 atoms, 20 k-points, 8 steps): 47 s on 4 vCPUs (Intel Xeon)"}, {"method": "rVV10", "program": "VASP 6.6.1", "values": {"volume": 25.22, "a": 11.724, "b": 12.569, "c": 4.108}}, {"method": "vdW-DF-cx", "program": "VASP 6.6.1", "values": {"volume": 23.88, "a": 11.507, "b": 12.286, "c": 4.055}}, {"method": "vdW-DF2", "program": "VASP 6.6.1", "values": {"volume": 26.93, "a": 12.018, "b": 12.892, "c": 4.171}}, {"method": "vdW-DF3-opt2", "program": "VASP 6.6.1", "values": {"volume": 24.19, "a": 11.558, "b": 12.355, "c": 4.065}}], "meta-GGAs": [{"method": "LAK", "program": "VASP 6.6.1", "values": {"volume": 25.86, "a": 11.842, "b": 12.704, "c": 4.125}}, {"method": "MS2", "program": "VASP 6.6.1", "values": {"volume": 24.55, "a": 11.646, "b": 12.427, "c": 4.071}}, {"method": "revTPSS", "program": "VASP 6.6.1", "values": {"volume": 24.48, "a": 11.623, "b": 12.364, "c": 4.088}}, {"method": "r²SCAN", "program": "our DFT code", "values": {"volume": 24.89, "a": 11.678, "b": 12.505, "c": 4.09}, "vCPU_hours": 0.28, "longest_run": "Our DFT code, r²SCAN single point (24 atoms, 20 k-points, spin-polarised): 41 s on 4 vCPUs (Intel Xeon)"}, {"method": "r²SCAN", "program": "VASP 6.6.1", "values": {"volume": 24.87, "a": 11.678, "b": 12.504, "c": 4.088}}, {"method": "r²SCAN", "program": "ABINIT 10.8.3", "values": {"volume": 25.0, "a": 11.701, "b": 12.516, "c": 4.096}}, {"method": "r²SCAN+D3", "program": "our DFT code", "values": {"volume": 24.42, "a": 11.592, "b": 12.414, "c": 4.072}, "vCPU_hours": 0.28, "longest_run": "Our DFT code, r²SCAN+D3 single point (24 atoms, 20 k-points, spin-polarised): 37 s on 4 vCPUs (Intel Xeon)"}, {"method": "r²SCAN+D4", "program": "our DFT code", "values": {"volume": 24.57, "a": 11.618, "b": 12.443, "c": 4.079}, "vCPU_hours": 0.27, "longest_run": "Our DFT code, r²SCAN+D4 single point (24 atoms, 20 k-points, spin-polarised): 41 s on 4 vCPUs (Intel Xeon)"}, {"method": "r²SCAN+rVV10", "program": "our DFT code", "values": {"volume": 24.45, "a": 11.597, "b": 12.413, "c": 4.077}, "vCPU_hours": 0.48, "longest_run": "Our DFT code, r²SCAN+rVV10 single point with band energies (24 atoms, 20 k-points, bands at 54 k-points): 57 s on 16 vCPUs (Intel Xeon)"}, {"method": "SCAN", "program": "VASP 6.6.1", "values": {"volume": 24.76, "a": 11.658, "b": 12.486, "c": 4.082}}], "hybrid functionals": [{"method": "B3LYP", "program": "our DFT code", "values": {"volume": 26.13, "a": 11.916, "b": 12.776, "c": 4.119}, "vCPU_hours": 1.3, "longest_run": "Our DFT code, B3LYP relaxation (24 atoms, 12 k-points, 7 steps): 2.0 min on 16 vCPUs (Intel Xeon)"}, {"method": "HSE06", "program": "our DFT code", "values": {"volume": 24.71, "a": 11.662, "b": 12.481, "c": 4.074}, "vCPU_hours": 0.99, "longest_run": "Our DFT code, HSE06 relaxation (24 atoms, 12 k-points, 5 steps): 80 s on 16 vCPUs (Intel Xeon)"}, {"method": "HSE06", "program": "VASP 6.6.1", "values": {"volume": 24.68, "a": 11.665, "b": 12.478, "c": 4.07}}, {"method": "HSE06+D3", "program": "our DFT code", "values": {"volume": 23.41, "a": 11.427, "b": 12.219, "c": 4.025}, "vCPU_hours": 0.92, "longest_run": "Our DFT code, HSE06+D3 relaxation (24 atoms, 12 k-points, 7 steps): 76 s on 16 vCPUs (AMD EPYC)"}, {"method": "HSEsol", "program": "our DFT code", "values": {"volume": 23.85, "a": 11.506, "b": 12.31, "c": 4.041}, "vCPU_hours": 3.6, "longest_run": "Our DFT code, HSEsol relaxation (24 atoms, 12 k-points, 6 steps): 9.0 min on 16 vCPUs (AMD EPYC)"}, {"method": "PBE0", "program": "our DFT code", "values": {"volume": 24.7, "a": 11.665, "b": 12.478, "c": 4.072}, "vCPU_hours": 1.0, "longest_run": "Our DFT code, PBE0 relaxation (24 atoms, 12 k-points, 5 steps): 96 s on 16 vCPUs (Intel Xeon)"}, {"method": "r²SCAN0", "program": "our DFT code", "values": {"volume": 24.71, "a": 11.662, "b": 12.48, "c": 4.074}, "vCPU_hours": 1.1, "longest_run": "Our DFT code, r²SCAN0 relaxation (24 atoms, 12 k-points, 6 steps): 1.8 min on 16 vCPUs (Intel Xeon)"}, {"method": "r²SCANh", "program": "our DFT code", "values": {"volume": 24.81, "a": 11.671, "b": 12.496, "c": 4.083}, "vCPU_hours": 1.0, "longest_run": "Our DFT code, r²SCANh relaxation (24 atoms, 12 k-points, 6 steps): 97 s on 16 vCPUs (Intel Xeon)"}]}, "without_a_value": [{"methods": ["r²SCAN-L in VASP"], "why": "Our set-up doesn't run it."}, {"methods": ["OFR2 in VASP"], "why": "Our set-up doesn't run it."}]}